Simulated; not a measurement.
{"formula": "La6GeS4", "space_group": "Cmcm", "property": "electric field gradients and quadrupole couplings", "method": {"name": "r²SCAN+rVV10", "program": "dft", "known_error": "In our tests on 74 crystals, none a known magnet or with a U, 83 quadrupole couplings lay typically 10% from the measured ones, but small ones can be far off, and in four salts with nearly degenerate d orbitals Fe's Mössbauer splittings were mostly 1.6 to 3 times too large."}, "notes": ["The gradients are for atoms at rest. Vzz is the tensor's principal value of largest size. A coupling is the size of eQVzz/h, for the isotope's tabulated quadrupole moment Q (Stone, IAEA, INDC(NDS)-0833, 2021). A site's number counts its element's sites in the structure's order.", "The gradients are those of the magnetic state, whose order, uneven filling of the orbitals or slight distortion can give a site a gradient or an asymmetry that the structure's symmetry forbids. Where it makes a site's atoms differ, the largest is given. An NQR line leaves out the hyperfine field of that order, which would split it.", "The remaining notes are on the crystal's structure and ground state.", "r²SCAN+rVV10 can give a metal moments that are too large, or that the real one lacks, and can choose the wrong order."], "caution": "Some of these results are doubtful; see the notes after them.", "structure": {"cell": {"a": 4.205, "b": 13.616, "c": 21.016}, "sites": [["La", "4a", 0, 0, 0], ["La", "4c", 0, 0.1757, 0.25], ["La", "8f", 0, 0.272, 0.5837], ["La", "8f", 0, 0.4524, 0.1641], ["Ge", "4c", 0, 0.8378, 0.25], ["S", "8f", 0, 0.092, 0.1248], ["S", "8f", 0, 0.3629, 0.0408]], "relaxed_in": "r²SCAN+rVV10", "starting_structure": "a calculated one from the Alexandria database"}, "values": {"sites": {"La1": {"Vzz_1e21_V_per_m2": -2.38, "asymmetry": 0.46, "Vzz_axis": "towards a neighbouring S", "isotope": "139La", "quadrupole_coupling_size_MHz": 11.9, "highest_NQR_line_MHz": 2.49}, "La2": {"Vzz_1e21_V_per_m2": -2.84, "asymmetry": 0.37, "Vzz_axis": "along c", "isotope": "139La", "quadrupole_coupling_size_MHz": 14.2, "highest_NQR_line_MHz": 2.99}, "La3": {"Vzz_1e21_V_per_m2": 4.08, "asymmetry": 0.27, "Vzz_axis": "towards a neighbouring S", "isotope": "139La", "quadrupole_coupling_size_MHz": 20.3, "highest_NQR_line_MHz": 4.33}, "La4": {"Vzz_1e21_V_per_m2": 8.54, "asymmetry": 0.34, "Vzz_axis": "at 17° to its shortest bond (to S)", "isotope": "139La", "quadrupole_coupling_size_MHz": 42.6, "highest_NQR_line_MHz": 9.01}, "Ge": {"Vzz_1e21_V_per_m2": -7.68, "asymmetry": 0.4, "isotope": "73Ge", "quadrupole_coupling_size_MHz": 36.4, "highest_NQR_line_MHz": 5.99}, "S1": {"Vzz_1e21_V_per_m2": -0.9, "asymmetry": 0.19, "isotope": "33S", "quadrupole_coupling_size_MHz": 1.51, "highest_NQR_line_MHz": 0.76}, "S2": {"Vzz_1e21_V_per_m2": -0.28, "asymmetry": 0.05, "isotope": "33S", "quadrupole_coupling_size_MHz": 0.467, "highest_NQR_line_MHz": 0.234}}}, "ground_state": {"method": "r²SCAN+rVV10", "program": "dft", "energy_above_hull_meV_per_atom": 36, "magnetic_order": "ferromagnetic", "kind_of_order_is_decided_in_this_method": false}, "notes_on_the_results": {"notes": ["At Ge, S1 and S2, a coarser mesh of k-points may change the gradient by up to a quarter, or by 0.04 × 10²¹ V/m² where it is small.", "The remaining notes are on the crystal's structure and ground state.", "The magnetic order is undecided, since a rougher run with opposed spins, which are slight within the atomic spheres, ended near or below parallel spins and wasn't followed up."]}, "run_times": {"this_property": ["r²SCAN+rVV10 single point with electric field gradients, 2 runs (22 atoms, spin-polarised): 2.2 min (160 k-points) and 3.3 min (300 k-points) on 16 vCPUs (AMD EPYC)."]}}